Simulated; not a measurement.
{"material": "amorphous As₂₁Ge₅Te₇₄", "family": "selector and phase-change alloys", "design": {"base": "Te", "second": "Ge", "second_percent": 5, "third": "As", "third_percent": 21, "fourth": null, "fourth_percent": 0}, "nominal_atomic_percent": {"As": 21.0, "Ge": 5.0, "Te": 74.0}, "method": "One cell of this glass, which learned potentials quenched from the melt and DFT then relaxed. One cell's values scatter about the glass's. The melts were cooled under a load, which was chosen to bring six trial glasses near their measured densities. So fast a quench leaves more disorder than a real glass has, and the composition may really crystallise or unmix. VASP then calculated the cells in r²SCAN+rVV10 at one k-point, without spin. A cell counts as relaxed if no force is over 0.15 eV/Å. A learned potential proposes how the ions follow a strain or a field, and directions in which it slides are pinned. That can leave one cell's modulus a fifth too high. The moduli are Voigt's averages, an upper bound. Neighbours are counted within 0.4 Å of the sum of their covalent radii but not across four-membered rings, and their means are over the atoms. The mean bond length averages each kind of bond's median. The formation energy is from the elements' crystals and molecules, whose runs had their own cutoff and k-meshes, with no correction. The electrons' responses are plain r²SCAN's. The spectrum is of independent electrons on a finer mesh, with the empty bands raised by HSE06's shift. Tauc's line is fitted where α is 100,000 to 400,000 per cm. The index is at 1550 nm, from that spectrum alone. The index leaves out the defects' absorption, below the Tauc gap or under 0.25 eV in r²SCAN. A nearly gapless cell's index can be a fifth from the others'.", "check_against_measurements": {"summary": "Against measurements on chalcogenide films and glasses, this method's mean error, and its root-mean-square error in a change, were: density 3% low and 4% (32 cases, and 1 with no value); Young's modulus 14% low and 20% (32 cases); index 7% high and 11% (18 cases); dielectric constant κ 4% high and 24% (8 cases, and 2 with no value); Tauc gap 22% low and 29% (27 cases). Over amorphous materials of all sorts, they were 1% high and 2% for 50 bond lengths, and 1% high and 13% for 53 coordination numbers. Between like materials the Tauc gap did no better than predicting no change. There were too few cases to judge dielectric constant κ. No formation energy or thermal conductivity was compared.", "properties": {"density": {"bar": "met", "least_change_taken_as_resolved": "10%"}, "Young's modulus": {"bar": "missed, with an error in a change of 20%, against a bar of 13% and 44% for predicting no change", "least_change_taken_as_resolved": "22%"}, "refractive index": {"bar": "missed, with an error in a change of 11%, against a bar of 3.5% and 22% for predicting no change", "least_change_taken_as_resolved": "13%"}, "mean bond length": {"bar": "missed, with an error in a change of 2.7% among films, against a bar of 2% and 22% for predicting no change", "least_change_taken_as_resolved": "4%"}, "mean coordination number": {"bar": "missed, with an error in a change of 13% (15% among films), against a bar of 10% and 69% for predicting no change", "least_change_taken_as_resolved": "17%"}}, "failed": {"Tauc gap, between like materials": "an error in a change of 29%, against a bar of 9% and 24% for predicting no change"}}, "atoms_in_the_cell": {"As": 22, "Ge": 5, "Te": 76}, "density_g_per_cm3": 5.375, "youngs_modulus_gpa": 18.655, "mean_coordination": 2.427, "mean_bond_length_angstrom": 2.708, "formation_energy_ev_per_atom": 0.109, "refractive_index": 4.583, "tauc_gap_ev": 0.688, "bulk_modulus_gpa": 14.378, "shear_modulus_gpa": 7.266, "hse06_gap_between_levels_at_gamma_ev": 0.915, "failures": ["It gave no response to a field. The electrons didn't reach self-consistency."], "structure_from_the_learned_potential": {"cubic_cell_side_angstrom": 15.014, "positions_angstrom": {"As": [[4.814, 4.022, 4.322], [0.773, 9.467, 7.867], [2.002, 5.552, 2.188], [0.869, 9.176, 11.923], [4.658, 10.256, 2.119], [12.222, 14.155, 13.953], [1.125, 13.687, 11.952], [8.789, 0.62, 8.011], [10.433, 9.102, 1.481], [13.947, 14.232, 10.886], [10.391, 13.737, 8.329], [7.384, 11.666, 13.022], [0.774, 0.899, 7.396], [7.654, 3.018, 14.377], [6.088, 2.873, 9.324], [8.87, 0.859, 10.486], [10.912, 1.203, 13.646], [5.313, 5.6, 6.172], [10.365, 6.575, 4.503], [11.89, 2.362, 7.649], [1.2, 0.82, 13.31], [4.466, 5.556, 1.661]], "Ge": [[7.805, 9.291, 13.458], [12.598, 6.467, 7.651], [6.574, 9.511, 9.876], [8.691, 4.953, 2.071], [4.104, 3.328, 0.553]], "Te": [[7.21, 3.712, 7.015], [4.474, 7.767, 4.261], [7.672, 6.43, 3.994], [9.137, 11.729, 7.132], [12.059, 14.438, 6.393], [13.234, 10.618, 13.722], [1.776, 8.061, 3.415], [13.234, 6.087, 12.836], [10.403, 9.218, 4.122], [5.269, 2.775, 13.275], [2.294, 2.308, 11.372], [0.919, 11.054, 9.977], [4.83, 5.061, 9.977], [14.366, 2.822, 8.455], [7.509, 5.713, 14.762], [11.493, 13.3, 1.382], [11.249, 4.665, 8.936], [4.11, 7.037, 14.541], [2.06, 10.897, 2.176], [8.164, 3.386, 10.828], [9.295, 11.477, 1.026], [13.544, 8.19, 10.907], [14.518, 13.782, 8.285], [13.992, 2.257, 12.759], [7.24, 2.529, 2.019], [10.356, 6.13, 13.429], [14.957, 14.563, 1.294], [6.533, 14.387, 7.598], [12.958, 10.482, 7.29], [1.384, 6.788, 13.918], [13.473, 6.146, 5.187], [12.807, 3.378, 4.785], [8.521, 0.05, 13.898], [14.796, 6.539, 9.059], [9.074, 0.064, 1.74], [0.732, 12.043, 13.956], [13.288, 3.835, 14.967], [3.332, 8.462, 8.455], [10.54, 12.969, 12.324], [1.466, 11.052, 5.888], [13.25, 10.086, 1.494], [3.377, 12.927, 7.108], [12.719, 11.897, 10.804], [3.265, 14.293, 4.722], [8.738, 6.375, 8.287], [5.433, 10.488, 4.608], [5.592, 14.498, 10.642], [6.024, 13.461, 4.149], [9.756, 0.242, 4.754], [5.605, 12.641, 1.431], [6.532, 7.75, 11.795], [2.195, 4.241, 4.493], [10.069, 3.338, 4.783], [3.183, 0.479, 9.539], [1.569, 3.313, 0.229], [5.475, 1.82, 5.752], [11.439, 1.299, 10.15], [2.632, 13.6, 1.139], [4.663, 1.233, 1.953], [14.168, 7.517, 1.786], [11.157, 2.259, 1.027], [14.002, 9.394, 4.99], [2.478, 7.322, 11.137], [4.289, 10.758, 9.677], [9.238, 12.371, 4.445], [4.776, 11.635, 13.372], [3.243, 4.895, 7.725], [7.55, 8.859, 1.015], [0.06, 0.078, 4.995], [11.106, 6.059, 1.995], [4.788, 14.548, 13.359], [8.084, 11.536, 10.472], [10.354, 8.881, 12.967], [10.955, 8.492, 7.809], [7.012, 8.458, 7.565], [0.83, 1.821, 2.654]]}}, "structure_relaxed_by_dft": {"cubic_cell_side_angstrom": 15.35, "positions_angstrom": {"As": [[4.831, 3.913, 4.614], [0.51, 9.765, 7.7], [2.02, 5.71, 2.358], [0.612, 9.355, 12.005], [5.14, 10.755, 2.277], [12.397, 14.46, 14.254], [1.074, 14.105, 12.093], [8.944, 0.564, 8.13], [10.777, 9.312, 1.349], [14.124, 14.425, 11.215], [10.634, 14.059, 8.465], [7.563, 11.997, 13.525], [0.654, 0.86, 7.898], [7.559, 3.275, 14.687], [6.134, 2.854, 9.684], [9.037, 0.811, 10.617], [11.002, 1.153, 13.84], [5.543, 5.501, 6.47], [10.667, 6.804, 4.384], [11.973, 2.393, 7.883], [1.015, 0.836, 13.586], [4.483, 5.579, 1.752]], "Ge": [[8.255, 9.644, 13.742], [12.798, 6.496, 7.581], [6.707, 9.979, 10.193], [8.951, 5.084, 1.892], [4.034, 3.421, 0.553]], "Te": [[7.19, 3.498, 7.264], [4.697, 7.877, 4.458], [8.028, 6.416, 3.962], [9.499, 11.952, 7.367], [12.241, 14.815, 6.514], [13.855, 11.164, 14.294], [2.119, 8.272, 3.315], [13.282, 6.155, 12.936], [10.771, 9.391, 3.989], [5.201, 2.872, 13.63], [2.27, 2.425, 11.825], [0.733, 11.209, 10.149], [4.952, 5.103, 10.298], [14.461, 2.795, 8.693], [7.322, 5.9, 15.163], [11.679, 13.797, 1.381], [11.366, 4.803, 8.946], [4.299, 7.097, 14.987], [2.549, 11.298, 2.132], [8.29, 3.318, 11.072], [9.719, 11.752, 1.123], [13.723, 8.198, 10.883], [14.718, 14.043, 8.628], [14.182, 2.261, 12.934], [7.278, 2.645, 1.987], [10.597, 6.622, 12.745], [0.351, 14.669, 1.305], [6.697, 14.607, 7.865], [13.368, 10.557, 6.974], [1.397, 7.345, 14.76], [13.8, 5.958, 5.181], [13.11, 3.265, 4.758], [8.594, 0.13, 14.264], [15.015, 6.753, 8.96], [9.054, 0.203, 1.652], [1.072, 12.201, 13.946], [13.433, 3.819, 15.135], [3.421, 8.621, 8.915], [10.875, 13.065, 12.637], [1.749, 11.323, 5.979], [14.018, 10.541, 1.662], [3.313, 13.222, 7.439], [13.145, 11.978, 11.126], [2.955, 14.894, 5.217], [8.835, 6.704, 8.323], [5.564, 10.448, 4.86], [5.481, 14.573, 10.989], [6.554, 14.28, 4.893], [10.183, 0.257, 4.752], [6.084, 13.189, 2.006], [6.85, 8.153, 12.108], [2.239, 4.317, 4.624], [10.337, 3.148, 4.664], [3.243, 0.621, 10.0], [1.468, 3.438, 0.238], [5.061, 1.765, 6.208], [11.59, 1.348, 10.329], [3.21, 13.972, 1.443], [4.65, 1.437, 2.136], [14.756, 7.877, 1.356], [11.23, 2.318, 0.833], [14.952, 9.131, 5.031], [2.481, 7.64, 11.343], [4.289, 11.04, 9.931], [8.827, 12.548, 4.773], [4.987, 11.499, 13.766], [3.445, 5.008, 8.008], [8.099, 9.03, 0.974], [0.222, 0.201, 5.36], [11.468, 6.146, 1.943], [4.438, 14.203, 13.699], [8.054, 12.125, 10.929], [10.776, 9.434, 13.07], [11.162, 8.556, 7.687], [7.204, 8.919, 7.855], [0.956, 1.749, 2.456]]}}, "run_times": ["melt and quench on a learned NEP in LAMMPS, and an anneal on PET-MAD-S 1.6, 6 runs (97 to 103 atoms): 909 to 1,011 s each on 4 vCPUs (AMD EPYC).", "r²SCAN+rVV10 relaxation in VASP, 6 runs (97 to 103 atoms): 2,073 to 4,472 s each on 16 vCPUs (AMD EPYC).", "r²SCAN response to a field in VASP (97 atoms): 4,764 s on 16 vCPUs (AMD EPYC).", "r²SCAN+rVV10 force constants in VASP (97 atoms): 982 s on 16 vCPUs (AMD EPYC).", "r²SCAN+rVV10 elastic constants in VASP, 6 runs (97 to 103 atoms): 965 to 2,617 s each on 16 vCPUs (AMD EPYC, Intel Xeon).", "HSE06 levels in VASP, 4 runs (97 to 103 atoms): 225 to 306 s each on 16 vCPUs (AMD EPYC, Intel Xeon).", "r²SCAN optical spectrum in VASP, 4 runs (97 to 103 atoms): 513 to 835 s each on 16 vCPUs (AMD EPYC, Intel Xeon).", "r²SCAN response to a field in VASP, with no result, 3 runs: 136 to 9,225 s each on 16 vCPUs (AMD EPYC, Intel Xeon)."]}